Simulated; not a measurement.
{"formula": "SrCuInS3", "space_group": "Cmcm", "property": "refractive index and optical absorption", "method": {"name": "r²SCAN by independent particles, moved to HSE06's gap, without excitons, local fields, phonons or spin–orbit coupling", "program": "dft", "known_error": "In our tests on 54 crystals with direct gaps over 1.2 eV, it missed the refractive index measured below the gap by 3% on average, while Abbe numbers were about a quarter too high, and absorption near the edge was often only half the measured."}, "notes": ["The onsets share the error of HSE06's gap. In our tests on 80 compounds of Cu or Ag, HSE06 missed the measured gap by 0.35 eV on average, and was usually too narrow.", "The remaining notes are on the crystal's structure and ground state.", "r²SCAN puts Cu's and Ag's filled d levels too high, so such a compound's gap is typically 0.6 to 1.1 eV too narrow, and can close."], "caution": "Some of these results are doubtful; see the notes after them.", "structure": {"cell": {"a": 3.885, "b": 12.724, "c": 10.121}, "sites": [["Sr", "4c", 0, 0.2516, 0.25], ["Cu", "4c", 0, 0.534, 0.25], ["In", "4a", 0, 0, 0], ["S", "4c", 0, 0.9277, 0.25], ["S", "8f", 0, 0.3659, 0.5573]], "relaxed_in": "r²SCAN", "starting_structure": "a calculated one from the Alexandria database"}, "values": {"refractive_index_at_long_wavelengths": 2.58, "electronic_permittivity": 6.64, "refractive_index_at_589_nm": 2.82, "refractive_index_at_589_nm_by_polarisation": {"along a": 2.8, "along b": 2.77, "along c": 2.87}, "birefringence_at_long_wavelengths": 0.06, "birefringence_at_589_nm": 0.1, "abbe_number": null, "onset_of_direct_absorption_at_1_per_μm_eV": 1.75, "onset_above_band_gap_eV": 0.16, "onset_of_direct_absorption_at_10_per_μm_eV": 2.56, "direct_absorption_at_589_nm_per_μm": 3.7, "efficiency_of_an_ideal_solar_cell_0.5_μm_thick_by_direct_absorption_percent": 25.8}, "ground_state": {"method": "r²SCAN", "program": "dft", "energy_above_hull_meV_per_atom": 79, "magnetic_order": "none"}, "notes_on_the_results": {"notes": ["Every transition is moved up by 0.74 eV, which makes the least direct gap 1.58 eV, as in HSE06. That is also its band gap.", "The transition across r²SCAN's least direct gap, at Γ, is weak: its Kane energy 2|p|²/m is 0.28 eV, as a mean over polarisations (0.85 along a, 0.00 along b and 0.00 along c). The first transition at that point whose mean Kane energy is 1 eV or more lies 0.22 eV higher.", "Some polarisation reaches 1 per μm at 1.65 eV, and at 1.80 eV all of them do, a spread of 0.15 eV. By axis, it is first reached at 1.65 eV along a, 1.80 eV along b and 1.72 eV along c.", "Up to 9 eV, the mean ε₂, smoothed by 0.1 eV, has peaks of 3.3 at 2.8 eV, 9.1 at 5.8 eV and 9.9 at 6.8 eV.", "Light of 589 nm lies above the direct gap, so the index there is the real part of a complex one, which we haven't tested and which can change fast with the wavelength. The mean index rises by 0.1768 from 656 to 486 nm, for an Abbe number of 10.3, which doesn't count, since the crystal absorbs at or near those wavelengths.", "Sunlight (AM1.5G) offers 26.0 mA/cm² above the band gap of 1.58 eV, of which a film 500 nm thick on a mirror, with no reflection at its front, absorbs 21.9. With only the radiative loss of a perfect absorber with that gap, a film's efficiency would be 25.8%."]}, "run_times": {"this_property": ["HSE06 single point with band energies (12 atoms, 96 k-points, bands at 2 k-points): 19 s on 16 vCPUs (AMD EPYC).", "r²SCAN single point with independent-particle optics (12 atoms, 144 k-points, 118 bands, k·p interpolation between the k-points): 43 s on 4 vCPUs (AMD EPYC).", "r²SCAN single point with independent-particle optics (12 atoms, 144 k-points, 1 k-point for the optics, 28 empty bands): 17 s on 4 vCPUs (AMD EPYC).", "Together these used 9.1 vCPU-minutes."]}}